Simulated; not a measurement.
{"formula": "KVO2(SO4)", "space_group": "P2_12_12_1", "property": "elastic stiffness", "method": {"name": "r²SCAN, from the stresses under strains of about 1% with the atoms relaxed, at 0 K", "program": "dft", "known_error": "In our tests of r²SCAN on semiconductors and insulators without moments, the bulk modulus was typically 6% from the measured one (167 crystals), and the shear modulus 4%, mostly too high (57)."}, "notes": ["The constants are the independent ones, in Voigt's notation, with x along a and y in the plane of a and b.", "The first three moduli are a polycrystal's, as Hill's means of Reuss's and Voigt's bounds, and they give the sound speeds and the Debye temperature. The hydrostatic bulk modulus is a single crystal's, in the limit of zero pressure. The minimum conductivity is Cahill's estimate of what vibrations alone would carry in the same solid fully disordered, at high temperature, and isn't the crystal's.", "An elastically stable crystal can still have unstable vibrations.", "The remaining notes are on the crystal's structure and ground state.", "In our tests on thirteen oxides of pentavalent V, the gap in r²SCAN was from 13% narrower than the measured one to 30% wider, and more often wider."], "values": {"bulk_modulus_GPa": 29.4, "shear_modulus_GPa": 15.5, "young_modulus_GPa": 39.4, "poisson_ratio": 0.28, "elastically_stable": true, "elastic_constants_GPa": {"C11": 54.2, "C12": 12.9, "C13": 27.7, "C22": 36.0, "C23": 25.6, "C33": 57.9, "C44": 20.0, "C55": 18.9, "C66": 14.5}, "density_g_per_cm3": 2.89, "hydrostatic_bulk_modulus_GPa": 27.7, "bulk_modulus_bounds_GPa": [27.7, 31.2], "shear_modulus_bounds_GPa": [14.8, 16.1], "universal_anisotropy_index": 0.59, "bulk_over_shear_modulus": 1.9, "young_moduli_along_x_y_z_GPa": [40.9, 24.7, 32.8], "linear_compressibilities_along_x_y_z_per_TPa": [12.4, 22.3, 1.5], "longitudinal_sound_speed_km_per_s": 4.16, "transverse_sound_speed_km_per_s": 2.31, "mean_sound_speed_km_per_s": 2.58, "debye_temperature_K": 319, "minimum_lattice_thermal_conductivity_W_per_m_K": 0.84}, "structure": {"cell": {"a": 5.437, "b": 8.322, "c": 11.09}, "sites": [["K", "4a", 0.0286, 0.1911, 0.1388], ["V", "4a", 0.034, 0.6545, 0.9382], ["S", "4a", 0.0343, 0.0509, 0.7892], ["O", "4a", 0.0103, 0.9897, 0.4935], ["O", "4a", 0.0124, 0.1484, 0.8964], ["O", "4a", 0.1138, 0.8869, 0.8105], ["O", "4a", 0.1639, 0.2895, 0.49], ["O", "4a", 0.2, 0.5576, 0.7852], ["O", "4a", 0.2111, 0.1268, 0.6984]], "relaxed_in": "r²SCAN", "starting_structure": "a calculated one from the Materials Project"}, "ground_state": {"method": "r²SCAN", "program": "dft", "energy_above_hull_meV_per_atom": 0, "magnetic_order": "none"}, "run_times": {"this_property": ["r²SCAN relaxation in a fixed cell for the elastic constants, 7 runs (36 atoms, 54 k-points): from 28 s (2 steps) to 83 s (7 steps) on 16 vCPUs (AMD EPYC), summing to 8.1 min."]}}